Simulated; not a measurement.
{"formula": "InGeS3", "space_group": "P-31m", "property": "point defect", "of": {"defect": "interstitial H"}, "method": {"name": "r²SCAN+rVV10 supercell at one k-point, searched from several starting structures in PBEsol, corrected for its size, and set against HSE06's band edges", "program": "VASP 6.6.1, with our DFT code for the band edges and the permittivity, and pydefect 0.10.1 for the correction", "known_error": "Hydrogen's levels were 0.07 eV from measured ones on average in eight semiconductors; formation energies were 0.5 eV off for Schottky and Frenkel pairs, nearly all in halides, and a like calculation of neutral oxygen vacancies was 0.8 eV off."}, "notes": ["Charges from +1 to −3 were calculated, in a supercell of 60 atoms whose images lie 10.9 Å apart. There, at one mean-value k-point, away from Γ, VASP relaxed 18 defect structures with PBEsol, and then, with r²SCAN+rVV10, the best at each charge that the defect held. A relaxation stops, often at its first step in the second functional, once it is predicted to gain under 4 meV more in the first or 8 meV in the second, and that gain is counted. One that runs out of steps may have up to 50 meV left. The size correction (after Kumagai and Oba) uses a static permittivity of 5.4 to 15.0 by axis.", "Only its likeliest places were calculated, so a lower one may have been missed. Only the nearest neighbours are listed, so longer bonds may be left out.", "The remaining notes are on the crystal's structure and ground state.", "The gap in r²SCAN+rVV10 is typically 20 to 30% too narrow, by our tests."], "caution": "Some of these results are doubtful; see the notes after them.", "structure": {"cell": {"a": 6.298, "c": 6.549}, "sites": [["In", "2c", "1/3", "2/3", 0], ["Ge", "2e", 0, 0, 0.1782], ["S", "6k", 0.3433, 0, 0.2581]], "relaxed_in": "r²SCAN+rVV10", "starting_structure": "a calculated one from the Alexandria database"}, "values": {"host_band_gap_eV": 1.91, "stable_charges": [1, -1], "transition_levels": [{"charges": "+1/-1", "above_valence_band_eV": 1.44, "below_conduction_band_eV": 0.47}], "formation_energy_with_fermi_level_at_valence_band_top_eV": {"+1": -0.05, "-1": 2.84}, "formation_energy_with_fermi_level_in_mid_gap_eV": 0.91, "growth_for_these_energies": {"favours_the_defect": "most", "chemical_potentials_from_elements_at_0_K_eV": {"H": -0.71}, "in_equilibrium_with": ["H₂ gas at 1000 K and 1 bar"]}}, "ground_state": {"method": "r²SCAN+rVV10", "program": "our DFT code", "energy_above_hull_meV_per_atom": 6, "magnetic_order": "none"}, "notes_on_the_results": {"notes": ["Aligned by the mean electrostatic potential, HSE06's valence-band top lies 0.31 eV below r²SCAN+rVV10's, and its conduction-band bottom 0.15 eV above r²SCAN+rVV10's, whose gap is 1.45 eV with the supercell's settings. Unless it is said below, a deep level stays put while those edges move, so its depth changes by that edge's shift.", "The level (+1/−1) takes more than one electron at once (negative U), and there the charge 0 lies 0.38 eV higher with its electron self-trapped (and its self-interaction taken out).", "At a charge of +1, it has 1 S at 1.38 Å. At a charge of −1, it has 2 Ge at 1.75 Å.", "Where this defect's charge is −3, an atom has left its site, or a carrier lies some way off, so the defect has no clear centre. The size correction's point charge is then put at whichever of several places, among the defect's parts, makes the correction largest. One point charge describes so extended a defect only roughly, so that energy and its levels are less sure.", "These further numbers aren't settled. The distortion that traps the electron costs 0.61 eV, so that its light would peak at 1.21 eV.", "H₂ is taken as no richer than at 1000 K and 1 bar, and all else is at 0 K. Steam and hydrogen's other gaseous compounds are counted only as solids at 0 K, so in a crystal that hydrogen reduces easily the true formation energy is higher. With the Fermi level less than 0.05 eV above the valence-band top its energy is below zero, so it would form until it had pushed the Fermi level back.", "Any figure here that rests on the energy at a charge of −3 may be only rough. The size correction takes the defect for one point charge, which fits at least one of its states there poorly.", "At a charge of −3 another of the defect's structures may be lower than the one that was picked from the search in PBEsol, so that state's energy may be some tenths of an eV too high.", "The remaining notes are on the crystal's structure and ground state.", "The crystal lies 6 meV per atom above another structure of this formula, one from our own calculations in space group R-3."]}, "run_times": {"this_property": ["Our DFT code, r²SCAN single point, 2 runs (10 atoms): 7 s (4×4×4 k-mesh) and 10 s (192 k-points) on 4 vCPUs (AMD EPYC).", "Our DFT code, r²SCAN single point with band energies, 2 runs (10 atoms, 4×4×4 k-mesh): 9 s (bands at 15 k-points) and 14 s (bands at 63 k-points) on 4 vCPUs (AMD EPYC).", "Our DFT code, HSE06 single point with band energies (10 atoms, 81 k-points, bands at 1 k-point): 60 s on 16 vCPUs (Intel Xeon).", "Our DFT code, r²SCAN single point with band energies (10 atoms, 96 k-points, bands at 4 k-points): 8 s on 4 vCPUs (Intel Xeon).", "Our DFT code, r²SCAN DFPT Γ-point phonons, permittivity and Born charges with their ground state (10 atoms, 81 k-points, further k-points of its own for the field's response): 93 s on 4 vCPUs (Intel Xeon 6975P-C).", "pydefect, finite-size charge corrections, 32 runs: 2 to 5 s each on 4 vCPUs, summing to 93 s.", "Its runs, timed or not, include those on the perfect crystal, and any on an element, but not those behind its hull of competing phases."]}}